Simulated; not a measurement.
{"formula": "TiTe1.476Se0.524", "space_group": "P-3m1", "property": "random alloy", "of": {"alloy": "Ti(Te1-xSex)2", "x": 0.262}, "method": {"name": "r²SCAN+rVV10 on a special quasirandom cell of 63 atoms, at 0 K and without the entropy of mixing", "program": "The DFT code, and icet 4.0 for the arrangement", "known_error": "We have no test on such alloys, and in our tests on eight alloys of two metals, the mixing energy missed the measured or fitted one by 17 meV per atom on average, and by 48 in Cu–Au."}, "notes": ["Neither end member was found to have moments, and the cell was calculated without spin.", "The distances are means over each shared site's 3 nearest atoms.", "The formation energy is relative to ω-Ti (lower in r²SCAN+rVV10 than its usual form), trigonal Te and trigonal Se."], "values": {"mixing_energy_meV_per_atom": 6.1, "interaction_parameter_eV_per_shared_site": 0.047, "formation_energy_eV_per_atom": -0.949, "density_g_per_cm3": 5.87, "volume_Å3_per_atom": 26.17, "volume_above_vegards_law_percent": 1.2, "mean_nearest_neighbour_distances_Å": {"Ti–Te": 2.77, "Ti–Se": 2.55}}, "structure": {"cell": {"a": 3.72, "c": 6.552}, "sites": [["Ti", "1a", 0, 0, 0], [{"Te": 0.738, "Se": 0.262}, "2d", "1/3", "2/3", 0.2518]], "relaxed_in": "r²SCAN+rVV10", "starting_structure": "one between the relaxed TiTe2 and TiSe2, both begun in the structure of TiTe2, which is a measured one from the Crystallography Open Database"}, "ground_state": {"method": "r²SCAN+rVV10", "program": "dft", "energy_above_hull_meV_per_atom": 10}, "notes_on_the_results": {"notes": ["By a learned potential, TiSe2 would distort in this structure and gain 1 meV per atom. Its energy and volume leave that out, while the alloy's cell was free to distort, so the mixing energy may be too low, and the departure from Vegard's law may be the distortion's.", "Among measured and predicted phases the hull is of TiTeSe (P3m1) and TiTe2 (P-3m1), and lies 4 meV per atom below the end members in this structure, from which the mixing energy is taken.", "The mixing energy takes the end members on the cell's own k-points, and would be 6.0 meV per atom with them on their usual meshes. In our tests on small cells of metals, the k-points left errors of up to 4 meV per atom in the mixing energy.", "The structure is the supercell's average, in TiTe2's symmetry, and the atoms lie up to 0.23 Å from its sites. A learned potential took the relaxation's first steps, and DFT finished it."]}, "run_times": {"this_property": ["r²SCAN+rVV10 single point, 8 runs (3 atoms): from 5 s (576 k-points, light settings) to 9 s (576 k-points, spin-polarised, light settings) on 4 vCPUs (AMD EPYC), summing to 57 s.", "r²SCAN+rVV10 single point, 3 runs: from 14 s (3 atoms, 1,512 k-points) to 4.1 min (63 atoms, 72 k-points) on 16 vCPUs (AMD EPYC), summing to 4.6 min.", "r²SCAN+rVV10 relaxation, 5 runs: from 9 s (3 atoms, 576 k-points, spin-polarised, 6 steps) to 4.4 min (63 atoms, 36 k-points, 5 steps) on 16 vCPUs (AMD EPYC), summing to 5.2 min.", "r²SCAN+rVV10 relaxation (3 atoms, 648 k-points, 6 steps): 9 s on 4 vCPUs (AMD EPYC).", "r²SCAN+rVV10 single point with band energies, 3 runs (3 atoms): from 8 s (847 k-points, bands at 26 k-points) to 15 s (648 k-points, bands at 320 k-points) on 4 vCPUs (AMD EPYC), summing to 34 s.", "r²SCAN+rVV10 single point with band energies (3 atoms, 847 k-points, bands at 1,356 k-points): 9 s on 16 vCPUs (AMD EPYC).", "r²SCAN+rVV10 single point with density of states (3 atoms, 2,025 k-points): 15 s on 4 vCPUs (AMD EPYC).", "r²SCAN+rVV10+SOC single point with density of states (3 atoms, 2,025 k-points): 11 s on 16 vCPUs (AMD EPYC).", "The learned potential PET-MAD, first guess at the structure, which DFT may not use (3 atoms): 10 s on 4 vCPUs (Intel Xeon).", "The learned potential PET-MAD, relaxations of the shaken end members, with the choice of their supercell, 2 runs: 50 s (63 atoms) and 59 s (99 atoms) on 4 vCPUs (Intel Xeon).", "HSE06 single point with band energies, 2 runs (3 atoms, bands at 3 k-points): 26 s (196 k-points) and 38 s (288 k-points) on 16 vCPUs (AMD EPYC).", "icet and the learned potential PET-MAD, search for a special quasirandom structure, and its relaxation to start DFT from (63 atoms): 45 s on 4 vCPUs (Intel Xeon).", "Together these used 3.3 vCPU-hours.", "Of these, the runs added for a random alloy's supercell (methods run: r²SCAN+rVV10, a learned potential, HSE06) used 3.2 vCPU-hours.", "A calculation may also rest on runs that weren't added for it.", "Its runs, timed or not, include those on its pure end members."]}}